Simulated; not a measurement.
{"formula": "CuReF6", "space_group": "Cc", "property": "refractive index and optical absorption", "method": {"name": "r²SCAN by independent particles, moved to HSE06's gap, without excitons, local fields, phonons or spin–orbit coupling", "program": "dft", "known_error": "We have no test on magnets, and in our tests on 54 other crystals with direct gaps over 1.2 eV, it missed the refractive index measured below the gap by 3% on average."}, "notes": ["Spin–orbit coupling, which is left out, may change the gap and this spectrum.", "The onsets share the error of HSE06's gap. In our tests on 44 magnetic insulators of 3d metals, HSE06 missed the measured gap, mostly an edge of absorption, by 0.7 eV on average, and was usually too wide.", "Coordinates of k are in the reciprocal axes of the conventional cell.", "The remaining notes are on the crystal's structure and ground state.", "The magnetic orders were compared without spin–orbit coupling, which is strong on Re, and can change which is lowest.", "r²SCAN can choose the wrong magnetic order, or give one to a crystal that really has none."], "caution": "Some of these results are doubtful; see the notes after them.", "structure": {"cell": {"a": 4.93, "b": 8.603, "c": 9.465, "beta": 90.9}, "sites": [["Cu", "4a", 0, 0.166, 0], ["Re", "4a", 0.0125, 0.4789, 0.7495], ["F", "4a", 0.1656, 0.3145, 0.8712], ["F", "4a", 0.1846, 0.3629, 0.3693], ["F", "4a", 0.2024, 0.0133, 0.3686], ["F", "4a", 0.3388, 0.4777, 0.6314], ["F", "4a", 0.3406, 0.1729, 0.1252], ["F", "4a", 0.3693, 0.1414, 0.6308]], "relaxed_in": "r²SCAN", "starting_structure": "a calculated one from the Alexandria database"}, "values": {"refractive_index_at_long_wavelengths": 2.07, "electronic_permittivity": 4.27, "refractive_index_at_589_nm": 3.13, "refractive_index_at_589_nm_by_polarisation": {"nearly perpendicular to the bc plane": 2.84, "along b": 3.08, "at 4° from c": 3.45}, "birefringence_at_long_wavelengths": 0.176, "birefringence_at_589_nm": 0.61, "abbe_number": null, "onset_of_direct_absorption_at_1_per_μm_eV": 2.19, "onset_above_band_gap_eV": 0.04, "onset_of_direct_absorption_at_10_per_μm_eV": 2.23, "direct_absorption_at_589_nm_per_μm": 0, "efficiency_of_an_ideal_solar_cell_0.5_μm_thick_by_direct_absorption_percent": 17.8}, "ground_state": {"method": "r²SCAN", "program": "dft", "energy_above_hull_meV_per_atom": 0, "magnetic_order": "ferrimagnetic"}, "notes_on_the_results": {"notes": ["Every transition is moved up by 1.76 eV, which makes the least direct gap 2.19 eV, as in HSE06. The band gap in HSE06 is 2.15 eV, and without phonons nothing is absorbed between the two.", "The transition across r²SCAN's least direct gap, at a point near k = (0.29, 0.04, −0.45), is weak: its Kane energy 2|p|²/m is 0.01 eV, as a mean over polarisations. No transition at that point up to 3.0 eV higher has a mean Kane energy of 1 eV. But absorption is strong just above that gap, so the transition across the least direct gap doesn't describe the edge.", "The polarisations' onsets lie close together: their spread, from where one reaches 1 per μm to where all do, is 0.03 eV.", "Up to 9 eV, the mean ε₂, smoothed by 0.1 eV, has 5 peaks, of which the lowest in energy and the most prominent are 15 at 2.4 eV, 0.70 at 5.5 eV, 1.5 at 6.3 eV and 2.9 at 8.5 eV.", "The mean index doesn't rise from 656 nm to 486, where it is 2.62 and 1.58, so it has no Abbe number.", "Sunlight (AM1.5G) offers 11.4 mA/cm² above the band gap of 2.15 eV, of which a film 500 nm thick on a mirror, with no reflection at its front, absorbs 10.4. With only the radiative loss of a perfect absorber with that gap, a film's efficiency would be 17.8%. That is as uncertain as the absorption near the edge.", "The shift exceeds the gap that it corrects, so the strength of the absorption near the edge is uncertain. Where that absorption is strong, the index is uncertain too, even at long wavelengths. In a magnet one shift for all transitions is crude, and those within an ion's own shell, which colour many such crystals, are missing. If p, d or f levels of Re form a band edge, spin–orbit coupling mixes them, which can brighten a weak or forbidden transition, though not one that parity forbids.", "The remaining notes are on the crystal's structure and ground state.", "The crystal's relaxation began in space group P-31c with 16 atoms in the primitive cell, and didn't keep that symmetry.", "Without a U, the gap in r²SCAN of a compound with moments on an open d shell can be several times too narrow."]}, "run_times": {"this_property": ["HSE06 single point with band energies (16 atoms, 45 k-points, bands at 9 k-points, spin-polarised): 1.8 min on 16 vCPUs (Intel Xeon).", "r²SCAN single point with independent-particle optics (16 atoms, 240 k-points, 120-point k-mesh for the optics, 134 bands, k·p interpolation between the k-points, spin-polarised): 49 s on 16 vCPUs (AMD EPYC).", "r²SCAN single point with independent-particle optics (16 atoms, 240 k-points, 1 k-point for the optics, 29 empty bands, spin-polarised): 2.3 min on 16 vCPUs (Intel Xeon).", "Together these used 78 vCPU-minutes."]}}